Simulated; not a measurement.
{"formula": "Sr2(VO)3(SeO3)5", "space_group": "Pnma", "property": "relaxed structure and ground state", "method": {"name": "SCAN", "program": "VASP 6.6.1", "in_general": "The crystal is relaxed with density functional theory in VASP, a plane-wave PAW code, using SCAN, a meta-GGA functional, with spin. DFT starts from a learned potential's guess (PET-MAD or PET-OMat) where that lies near the starting structure, and from the starting structure too where the guess goes far. A few collinear magnetic orders are tried wherever a moment survives, and the relaxation keeps the starting symmetry unless such an order lowers it. All this is at 0 K, for perfectly ordered crystals, without zero-point energy, spin–orbit coupling, a Hubbard U or long-range dispersion forces. VASP gives the energies, forces and stresses, and our own optimiser moves the atoms and the cell, with the stress corrected for the finite cutoff."}, "structure": {"cell": {"a": 16.695, "b": 10.635, "c": 9.047}, "sites": [["Sr", "4c", 0.1902, 0.25, 0.1025], ["Sr", "4c", 0.2796, 0.25, 0.6429], ["V", "4c", 0.4772, 0.25, 0.5205], ["V", "8d", 0.159, 0.5073, 0.4661], ["Se", "4c", 0.0603, 0.25, 0.5982], ["Se", "8d", 0.0474, 0.0188, 0.1812], ["Se", "8d", 0.1834, 0.5212, 0.8191], ["O", "4c", 0.0405, 0.25, 0.7782], ["O", "4c", 0.4317, 0.25, 0.3637], ["O", "8d", 0.0595, 0.1152, 0.0282], ["O", "8d", 0.085, 0.6025, 0.453], ["O", "8d", 0.0925, 0.6155, 0.1162], ["O", "8d", 0.1234, 0.0863, 0.2792], ["O", "8d", 0.1307, 0.1293, 0.5998], ["O", "8d", 0.2159, 0.5679, 0.6454], ["O", "8d", 0.2397, 0.6202, 0.9195], ["O", "8d", 0.2474, 0.1056, 0.8588]], "relaxed_in": "SCAN", "starting_structure": "a measured one from the Crystallography Open Database", "before_relaxation": {"space_group": "Pnma", "cell": {"a": 16.921, "b": 10.644, "c": 9.059}, "sites": [["Sr", "4c", 0.191, 0.25, 0.1143], ["Sr", "4c", 0.2824, 0.25, 0.6449], ["V", "4c", 0.4794, 0.25, 0.5207], ["V", "8d", 0.1593, 0.5076, 0.4694], ["Se", "4c", 0.0628, 0.25, 0.6036], ["Se", "8d", 0.0471, 0.0187, 0.1825], ["Se", "8d", 0.1854, 0.5195, 0.8214], ["O", "4c", 0.044, 0.25, 0.7813], ["O", "4c", 0.4323, 0.25, 0.368], ["O", "8d", 0.0604, 0.1154, 0.0331], ["O", "8d", 0.0889, 0.6065, 0.4646], ["O", "8d", 0.0898, 0.6157, 0.1191], ["O", "8d", 0.1215, 0.0827, 0.2831], ["O", "8d", 0.1302, 0.1305, 0.6005], ["O", "8d", 0.2172, 0.5653, 0.6505], ["O", "8d", 0.2394, 0.6199, 0.9219], ["O", "8d", 0.2482, 0.1059, 0.8604]]}}, "values": {"volume_Å3_per_atom": 14.34, "density_g_per_cm3": 4.18, "formation_energy_eV_per_atom": -1.879, "band_gap_eV": 1.97, "least_direct_gap_eV": 1.97, "magnetic_order": "antiferromagnetic", "net_spin_moment_μB_per_formula_unit": 0.0, "largest_atomic_spin_moment_μB": 0.7}, "measured": ["The calculation began from the structure of COD 4317369 (Zhang et al., Inorganic Chemistry, 2010, doi:10.1021/ic1020737)."], "notes_on_the_results": {"notes": ["Relaxed Sr₂(VO)₃(SeO₃)₅: space group Pnma, 112 atoms in the primitive cell, 14.34 Å³ per atom, 4.18 g/cm³", "Neighbours: Sr1 has 8 O at 2.52 to 2.85 Å [distorted SrO₈ cube; 2 more O at 3.39 Å]. Sr2 has 8 O at 2.47 to 2.82 Å [distorted SrO₈ cube]. V1 and V2 have 6 O (1 at 1.60 to 1.61 and 5 at 1.95 to 2.21 Å) [VO₆ octahedron, uneven bonds, angles 70 to 109°]. Se1, Se2 and Se3 have 3 O at 1.66 to 1.76 Å [SeO₃ trigonal pyramid]. O1 has 1 Se at 1.66 Å and 1 V at 2.11 Å (Se–O–V 161°). O2 and O4 have 1 V at 1.60 to 1.61 Å. O3, O5, O6, O7 and O8 have 1 Se at 1.71 to 1.74 Å, 1 V at 1.95 to 2.05 Å (Se–O–V 116 to 135°) and 1 Sr at 2.52 to 2.82 Å. O9 has 1 Se at 1.68 Å, 1 V at 2.21 Å and 1 Sr at 2.47 Å. O10 has 1 Se at 1.76 Å, 1 V at 2.12 Å (Se–O–V 99°) and 2 Sr at 2.54 and 2.85 Å. The shortest Sr–V distance is 3.48 Å.", "Formation energy: −1.879 eV per atom, from fcc Sr (space group Fm-3m, ferromagnetic in SCAN, unlike the real metal), bcc V (space group Im-3m, ferromagnetic in SCAN, unlike the real metal), trigonal Se (space group P3_121) and O₂ molecules.", "Magnetism: antiferromagnetic, with no net moment. Spins are parallel out to 5.16 Å, and opposed in all of the V1–V2 pairs at 5.30 Å and in all of the V2–V2 pairs at 5.35 Å. The moments within atomic spheres, whose radii are about 0.4 of each atom's shortest bond and so grow with it, are V1 ±0.70, V2 ±0.70, O2 ±0.11, O4 ±0.11 μB. A doubled cell would be over our limit of 80 atoms, so spins that are one cell apart were parallel in every start.", "This is the lowest state found from seven collinear starts. On the structure relaxed from parallel spins, rougher runs with fewer k-points give the states these energies in meV per V, by the share of pairs that are opposed: this order (all of V1–V2 at 5.30 Å, all of V2–V2 at 5.35 Å, all at 5.45 Å and none at 5.47 Å), −1.5; all of V1–V2 at 5.30 Å, all of V2–V2 at 5.35 Å, none at 5.45 Å and none at 5.47 Å, −1.0; none of V1–V2 at 5.30 Å, all of V2–V2 at 5.35 Å, all at 5.45 Å and none at 5.47 Å, −0.8; parallel, 0. The list leaves out further states, from −0.7 up.", "Band gap (SCAN): 1.97 eV, direct, at Γ. The valence bands are as high at the zone-boundary point k = (0, 0, 0.5), to within 0.01 eV. The conduction bands are as low at the zone-boundary point k = (0.5, 0.5, 0), to within 0.01 eV. Here k is in the reciprocal axes of the conventional cell."]}, "run_times": {"this_calculation": ["The learned potential PET-OMat, first guess at the structure, which DFT may not use (112 atoms): 34 s on 4 vCPUs (AMD EPYC).", "VASP, SCAN single point, 8 runs (112 atoms, 4 k-points, light settings): from 43 min to 2.9 h (spin-polarised) on 16 vCPUs, summing to 12 h.", "VASP, SCAN single point, 2 runs (112 atoms, 18 k-points, spin-polarised): 3.9 to 4.0 h each on 32 vCPUs (Intel Xeon).", "The learned potential PET-OMat, finite-difference Hessian to precondition DFT's relaxation (112 atoms): 43 s on 4 vCPUs (AMD EPYC).", "VASP, SCAN relaxation (112 atoms, 4 k-points, spin-polarised, 7 steps): 8.5 h on 32 vCPUs (Intel Xeon).", "VASP, SCAN single point, out of memory, 4 runs (112 atoms, 18 k-points, spin-polarised): 83 min to 1.7 h each on 32 vCPUs, summing to 6.0 h.", "VASP, check of an input that wasn't run, unfinished, 4 runs: 1 to 2 s each on 32 vCPUs, summing to 5 s.", "VASP, SCAN single point with band energies, out of memory (112 atoms, 18 k-points, spin-polarised): 95 min on 32 vCPUs (AMD EPYC).", "VASP, SCAN single point with band energies (112 atoms, 18 k-points, bands at 66 k-points, spin-polarised): 9.7 h on 32 vCPUs (Intel Xeon).", "Together these used 1275 vCPU-hours."]}}